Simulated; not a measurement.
{"formula": "Mo2TeSe2S", "space_group": "P3m1", "property": "Bader charges", "method": {"name": "r²SCAN+rVV10, with Bader's analysis of the density", "program": "our DFT code", "known_error": "In our tests on over 100 crystals, our DFT code's and VASP's mean charges of an element differed by 0.01 e in the median, and by about 0.3 e at most, in perchlorates, where our DFT code's match a calculation with all the electrons."}, "notes": ["Sites are numbered by element in the order of the structure's list, and are given only where an element's atoms differ by 0.05 e or more.", "A Bader charge is not an oxidation state: in a salt it's usually smaller, and in an alloy it also counts how the atoms share the space.", "Our own script averages the atoms' charges, and gives any maximum of the density on a bond between two like atoms of a non-metal or metalloid to those atoms.", "Electrons between the atoms, as in an electride, count as an atom's unless the density has a maximum there.", "The values leave out spin–orbit coupling."], "caution": "The crystal's structure or ground state is in some doubt; see the notes after the results.", "values": {"mean_charges_e": {"Mo": 1.02, "Te": -0.27, "Se": -0.54, "S": -0.7}, "charges_of_unlike_sites_e": {"Mo1": 1.36, "Mo2": 1.07, "Mo3": 1.07, "Mo4": 0.6}, "mean_basin_volumes_Å3": {"Mo": 14.1, "Te": 27.4, "Se": 24.3, "S": 22.4}}, "structure": {"cell": {"a": 3.324, "c": 26.439}, "sites": [["Mo", "1a", 0, 0, 0], ["Mo", "1a", 0, 0, 0.4855], ["Mo", "1b", "1/3", "2/3", 0.2386], ["Mo", "1b", "1/3", "2/3", 0.7473], ["Te", "1a", 0, 0, 0.6761], ["Te", "1a", 0, 0, 0.8185], ["Se", "1a", 0, 0, 0.1761], ["Se", "1a", 0, 0, 0.301], ["Se", "1b", "1/3", "2/3", 0.423], ["Se", "1b", "1/3", "2/3", 0.548], ["S", "1b", "1/3", "2/3", 0.0571], ["S", "1b", "1/3", "2/3", 0.9429]], "relaxed_in": "r²SCAN+rVV10", "starting_structure": "a calculated one from the Alexandria database"}, "ground_state": {"method": "r²SCAN+rVV10", "program": "our DFT code", "energy_above_hull_meV_per_atom": 43, "magnetic_order": "none"}, "notes_on_the_results": {"notes": ["The remaining notes are on the crystal's structure and ground state.", "The crystal's relaxation moved far from the starting structure.", "The ground state's bands, in r²SCAN+rVV10, touch or overlap only slightly, and that functional can close a real gap."]}, "run_times": {"this_property": ["Our DFT code, r²SCAN+rVV10 single point with Bader charges (12 atoms, 441 k-points): 35 s on 16 vCPUs (AMD EPYC)."]}}